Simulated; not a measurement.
{"formula": "CaLa2Zn", "space_group": "P4/mmm", "property": "orbital make-up of the electronic states", "method": {"name": "r²SCAN, with Löwdin's projections of the states", "program": "our DFT code", "known_error": "In our tests on 61 crystals, our DFT code and VASP agreed within 0.05 eV on a centre and 1 point on a share nine times in ten, but another choice of orbitals often changes a share by 10 to 60% of itself, and typically moves a centre by 0.1 eV, or by 0.3 for an early metal's d and 0.7 for a metal's p."}, "notes": ["Our DFT code projects the states on free atoms' orbitals, made orthogonal by Löwdin's method, and our own script averages over energy, so counts and shares are approximate.", "A shell's centre is the mean energy of the middle 80% of its filled states, over all its element's atoms, and its marks are the means around their 10% and 90% points. Its count includes its share of the bonds, so a formally empty shell has one too.", "In our tests against measurement (in arXiv:1505.05245 and arXiv:2007.11150), r²SCAN put the d states of Zn and Cd 1.6 to 3.2 eV too high.", "Energies are from the Fermi level, and states are counted down to −12 eV, or −17 for La 5d and Zn 3d. A shell may have gaps between its marks, so its centre is a mean and needn't be a level. Weight in a distant band can pull a mark far out, and the centre too.", "Densities of states are of both spins, and are converged to about 5%, except beside narrow peaks and in dips. Those at the Fermi level are averaged over about 0.1 eV, so beside a steep edge they take in its tail.", "The rest of the states lies in shells that aren't named, such as most elements' outer s, or in no orbital, as between the atoms. Most metals' empty p shells aren't projected on, so their neighbours' counts and shares take in part of that weight.", "The empty d shell of Ca is projected on for the shares, and not for the counts.", "The d shells of Ca and La are wide enough to take in part of the neighbours' states, so their weight in the filled states and at the Fermi level can be too high.", "The f shell of La is empty in the free atom, so its count is mixed in from other states, and its weight in the filled states and at the Fermi level depends much on the projection."], "structure": {"cell": {"a": 3.87, "c": 9.073}, "sites": [["Ca", "1a", 0, 0, 0], ["La", "2h", 0.5, 0.5, 0.3171], ["Zn", "1b", 0, 0, 0.5]], "relaxed_in": "r²SCAN", "starting_structure": "a calculated one from the Alexandria database"}, "values": {"filled_shells": {"La 5d": {"electrons_per_atom": 2.6, "centre_eV": -1.23, "lower_mark_eV": -3.6, "upper_mark_eV": -0.2}, "La 4f": {"electrons_per_atom": 0.1, "centre_eV": -0.85, "lower_mark_eV": -3.4, "upper_mark_eV": -0.1}, "Zn 3d": {"electrons_per_atom": 9.9, "centre_eV": -7.21, "lower_mark_eV": -7.3, "upper_mark_eV": -7.1}}, "states_at_the_fermi_level_per_eV_per_atom": 1.03, "mean_states_per_eV_per_atom_in_ranges_from_the_fermi_level": {"−1.5 to 0 eV": 0.9, "−0.3 to 0 eV": 0.87, "0 to 0.3 eV": 1.19, "0 to 1.5 eV": 1.63}, "shares_at_the_fermi_level_percent": {"La 5d": 59, "Ca 3d": 16, "La 4f": 6, "the rest": 18}, "states_at_the_fermi_level_per_eV_per_atom_of_its_element": {"Ca 3d": 0.67, "La 5d": 1.22, "La 4f": 0.13, "Zn 3d": 0.018}}, "ground_state": {"method": "r²SCAN", "program": "our DFT code", "energy_above_hull_meV_per_atom": 43, "magnetic_order": "none"}, "notes_on_the_results": {"notes": ["Within 1.5 eV of the Fermi level the density of states, per eV and atom and averaged over about 0.1 eV, is highest (2.37) at the upper end of that range. Within 1.5 eV of the Fermi level it is lowest (0.49) at −0.90 eV."]}, "run_times": {"this_property": ["Our DFT code, r²SCAN single point with density of states, 2 runs (4 atoms, 324 k-points, 2,312-point k-mesh for the density of states): 22 s each on 4 vCPUs (AMD EPYC).", "Of these, the runs added for the analysis of the shells (methods run: r²SCAN) used 88 vCPU-seconds.", "Of these, the runs added for the analysis of the Fermi level (methods run: r²SCAN) used 88 vCPU-seconds.", "A calculation may also rest on runs that weren't added for it."]}}